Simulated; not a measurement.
{"formula": "CaSnB12", "space_group": "Fm-3m", "property": "elastic stiffness", "method": {"name": "r²SCAN, from the stresses under strains of about 1% with the atoms relaxed, at 0 K", "program": "dft", "known_error": "In our tests of r²SCAN on semiconductors and insulators without moments, the bulk modulus was typically 6% from the measured one (167 crystals), and the shear modulus 4%, mostly too high (57)."}, "notes": ["The constants are the independent ones, in Voigt's notation.", "The first three moduli are a polycrystal's, as Hill's means of Reuss's and Voigt's bounds, and they give the sound speeds and the Debye temperature. The hydrostatic bulk modulus is a single crystal's, in the limit of zero pressure. The minimum conductivity is Cahill's estimate of what vibrations alone would carry in the same solid fully disordered, at high temperature, and isn't the crystal's.", "An elastically stable crystal can still have unstable vibrations.", "The values leave out spin–orbit coupling."], "caution": "Some of these results are doubtful; see the notes after them.", "structure": {"cell": {"a": 8.333}, "sites": [["Ca", "4a", 0, 0, 0], ["Sn", "4b", 0.5, 0.5, 0.5], ["B", "48g", 0.1011, 0.25, 0.25]], "relaxed_in": "r²SCAN", "starting_structure": "a calculated one from the Alexandria database"}, "values": {"bulk_modulus_GPa": 156, "shear_modulus_GPa": 85.4, "young_modulus_GPa": 217, "poisson_ratio": 0.27, "elastically_stable": true, "elastic_constants_GPa": {"C11": 426, "C12": 20.3, "C44": 43.5}, "density_g_per_cm3": 3.31, "hydrostatic_bulk_modulus_GPa": 156, "bulk_modulus_bounds_GPa": [156, 156], "shear_modulus_bounds_GPa": [63.5, 107], "universal_anisotropy_index": 3.4, "bulk_over_shear_modulus": 1.82, "young_moduli_along_x_y_z_GPa": [424, 424, 424], "linear_compressibilities_along_x_y_z_per_TPa": [2.14, 2.14, 2.14], "longitudinal_sound_speed_km_per_s": 9.02, "transverse_sound_speed_km_per_s": 5.08, "mean_sound_speed_km_per_s": 5.65, "debye_temperature_K": 772, "minimum_lattice_thermal_conductivity_W_per_m_K": 2.2}, "ground_state": {"method": "r²SCAN", "program": "dft", "energy_above_hull_meV_per_atom": 104, "magnetic_order": "none"}, "notes_on_the_results": {"notes": ["The crystal is so anisotropic that its polycrystal's shear modulus, and what follows from that, is only a rough guide.", "The remaining notes are on the crystal's structure and ground state.", "In r²SCAN, a gap as narrow as this crystal's is often half the real one, or less."]}, "run_times": {"this_property": ["r²SCAN relaxation in a fixed cell for the elastic constants, 2 runs (14 atoms, 7×7×7 k-mesh): 13 s (5 steps) and 15 s (4 steps) on 16 vCPUs (Intel Xeon)."]}}